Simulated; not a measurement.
{"formula": "LaGa2Br5", "space_group": "C2/c", "property": "orbital make-up of the electronic states", "method": {"name": "r²SCAN+rVV10, with Löwdin's projections of the states", "program": "our DFT code", "known_error": "In our tests on 61 crystals, our DFT code and VASP agreed within 0.05 eV on a centre and 1 point on a share nine times in ten, but another choice of orbitals often changes a share by 10 to 60% of itself, and typically moves a centre by 0.1 eV, or by 0.3 for an early metal's d and 0.7 for a metal's p."}, "notes": ["Our DFT code projects the states on free atoms' orbitals, made orthogonal by Löwdin's method, and our own script averages over energy, so counts and shares are approximate.", "A shell's centre is the mean energy of the middle 80% of its filled states, over all its element's atoms, and its marks are the means around their 10% and 90% points. Its count includes its share of the bonds, so a formally empty shell has one too.", "Energies are from the valence-band top, and states are counted down to −12 eV, or −17 for La 5d, Ga 4s, Ga 4p and Br 4p. A shell may have gaps between its marks, so its centre is a mean and needn't be a level. Weight in a distant band can pull a mark far out, and the centre too.", "The shares of the highest filled and the lowest empty state are means over any states that are degenerate with them. Those within 0.3 eV can differ, since a flatter band nearby can outweigh that state.", "The rest of the states lies in shells that aren't named, such as most elements' outer s, or in no orbital, as between the atoms. Most metals' empty p shells aren't projected on, so their neighbours' counts and shares take in part of that weight.", "The d shell of La is wide enough to take in part of the neighbours' states, so its weight in the filled states can be too high.", "The f shell of La is empty in the free atom, so its count is mixed in from other states, and its weight in the filled states depends much on the projection.", "r²SCAN puts the empty f levels of La too low, so their share of the lowest empty states can be too high.", "These states are calculated without spin–orbit coupling, which would split Br 4p.", "The remaining notes are on the crystal's structure and ground state.", "The gap of a halide in r²SCAN+rVV10 is typically 25 to 35% too narrow, by our tests."], "caution": "The crystal's structure or ground state is in some doubt; see the notes after the results.", "structure": {"cell": {"a": 13.57, "b": 7.636, "c": 11.377, "beta": 113.23}, "sites": [["La", "4a", 0, 0, 0], ["Ga", "8f", 0.1038, 0.4908, 0.2149], ["Br", "4e", 0, 0.8857, 0.25], ["Br", "8f", 0.1132, 0.3253, 0.5003], ["Br", "8f", 0.1975, 0.1955, 0.1385]], "relaxed_in": "r²SCAN+rVV10", "starting_structure": "a calculated one from the Alexandria database"}, "values": {"filled_shells": {"La 5d": {"electrons_per_atom": 1.6, "centre_eV": null, "lower_mark_eV": null, "upper_mark_eV": -1.7}, "La 4f": {"electrons_per_atom": 0.2, "centre_eV": -2.16, "lower_mark_eV": -3.2, "upper_mark_eV": -1.0}, "Ga 4s": {"electrons_per_atom": 1.9, "centre_eV": -3.31, "lower_mark_eV": -5.6, "upper_mark_eV": -0.4}, "Ga 4p": {"electrons_per_atom": 1.0, "centre_eV": null, "lower_mark_eV": null, "upper_mark_eV": -1.5}, "Br 4p": {"electrons_per_atom": 5.3, "centre_eV": -2.6, "lower_mark_eV": -4.0, "upper_mark_eV": -1.5}}, "shares_within_0.3_eV_of_the_valence_band_top_percent": {"Ga 4s": 49, "Br 4p": 44, "Ga 4p": 3, "La 5d": 3, "La 4f": 1, "the rest": 1}, "shares_within_0.3_eV_of_the_conduction_band_bottom_percent": {"La 4f": 90, "Ga 4p": 4, "La 5d": 3, "Br 4p": 1, "the rest": 1}, "shares_of_the_highest_filled_state_percent": {"Ga 4s": 51, "Br 4p": 40, "La 5d": 6, "Ga 4p": 2, "the rest": 1}, "shares_of_the_lowest_empty_state_percent": {"La 4f": 44, "Ga 4p": 41, "Br 4p": 4, "Ga 4s": 3, "the rest": 8}}, "ground_state": {"method": "r²SCAN+rVV10", "program": "our DFT code", "energy_above_hull_meV_per_atom": 139, "magnetic_order": "none"}, "notes_on_the_results": {"notes": ["Part of La 5d lies far down, among the s bands, which pull its lower mark down to −13.9 eV, and can pull its centre too, which comes out at −4.13 eV, so neither is given as a value.", "Part of Ga 4p lies far down, among the s bands, which pull its lower mark down to −14.4 eV, and can pull its centre too, which comes out at −4.24 eV, so neither is given as a value.", "The remaining notes are on the crystal's structure and ground state.", "The crystal's relaxation moved far from the starting structure."]}, "run_times": {"this_property": ["Our DFT code, r²SCAN+rVV10 single point with density of states (16 atoms, 4×4×4 k-mesh, 9×9×9 k-mesh for the density of states): 1.9 min on 16 vCPUs (Intel Xeon)."]}}